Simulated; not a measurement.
{"formula": "HgCrIO6", "space_group": "P312", "property": "magnetic ordering temperature, exchange couplings and magnons", "method": {"name": "r²SCAN fit to collinear orders' energies, with a classical Monte Carlo", "program": "The DFT code and UppASD 6.0.2", "known_error": "On insulators in our tests, it came within a quarter of the measured ordering temperature for 8 of 17, and was mostly too high."}, "notes": ["These values belong to the calculated collinear order, which may well not be the real one, and another order would have others.", "The couplings are from the energies of collinear orders, with the relaxed crystal held. 16 runs were made, in cells of up to 36 atoms. The k-meshes have 48 to 108 points.", "The model leaves out anisotropy, which can hold a collinear order against a small gain.", "The Curie–Weiss temperature is much rougher than an ordering temperature, and can have the wrong sign where couplings compete.", "A coupling's neighbours are the number of such pairs that an atom of its first site has, on average.", "With the same couplings, quantum spins S would have mean-field and Curie–Weiss temperatures (S + 1)/S times as large as these classical ones.", "For Cr, Mn, Fe and Ni, r²SCAN's couplings are about 1.2 to 2.2 times too strong (judging by Alaei et al., arXiv:2504.15764). Classical spins order too low, which partly hides that in the temperature.", "The values leave out spin–orbit coupling.", "The remaining notes are on the crystal's structure and ground state.", "r²SCAN can choose the wrong magnetic order, or give one to a crystal that really has none."], "caution": "Some of these results are doubtful; see the notes after them.", "values": {"neel_temperature_K": null, "mean_field_temperature_K": null, "curie_weiss_temperature_K": -97, "model_keeps_the_order": false, "magnon_bandwidth_meV": null, "mean_spins_with_what_they_induce_μB": {"Cr": 3.0}, "chief_couplings": [{"pair": "Cr–Cr", "distance_Å": 4.94, "neighbours": 2, "spins": "opposed", "J_meV": -0.19}, {"pair": "Cr–Cr", "distance_Å": 5.14, "neighbours": 6, "spins": "67% opposed", "J_meV": -3.88}, {"pair": "Cr–Cr", "distance_Å": 7.13, "neighbours": 6, "spins": "33% opposed", "J_meV": -0.07}, {"pair": "Cr–Cr", "distance_Å": 7.13, "neighbours": 6, "spins": "33% opposed", "J_meV": -0.06}, {"pair": "Cr–Cr", "distance_Å": 8.9, "neighbours": 6, "spins": "67% opposed", "J_meV": -0.09}]}, "structure": {"cell": {"a": 5.136, "c": 4.945}, "sites": [["Hg", "1a", 0, 0, 0], ["Cr", "1d", "1/3", "2/3", 0.5], ["I", "1f", "2/3", "1/3", 0.5], ["O", "6l", 0.3771, 0.0106, 0.7132]], "relaxed_in": "r²SCAN", "starting_structure": "a calculated one from the Alexandria database"}, "ground_state": {"method": "r²SCAN", "program": "dft", "energy_above_hull_meV_per_atom": 46, "magnetic_order": "antiferromagnetic"}, "notes_on_the_results": {"notes": ["They are fitted to E = −Σ J e·e over pairs of unit vectors, so a positive J favours parallel spins. There are 5 couplings, out to 8.9 Å, which take in those of longer bonds. The fit misses the energies by 0.05 meV per spin, where those energies span 17 meV per spin.", "All of one atom's couplings add up to: Cr +8.05 meV. In such a sum each counts as positive where it favours this order. In the model, parallel spins lie 17 meV per spin above this order, with the structure held.", "Cooled in UppASD, the model ends in a spiral or canted state, 1.5 meV per spin below this order. That gain is 27.6% of the cooled state's energy. In that state the Cr–Cr pairs at 5.14 Å that are parallel in this order have a mean cosine of −0.50, and the Cr–Cr pairs at 5.14 Å that are opposed in this order have a mean cosine of −0.50.", "In a classical Monte Carlo (UppASD) the cooled state orders at 14 K, against 43 K in mean field. Since that state isn't the collinear order that was calculated, neither of its temperatures is given as a value. In one direction its order has next to no stiffness, since its layers or chains are hardly coupled or since couplings cancel, and a lone layer or chain of such spins never quite orders. So the Monte Carlo's figure is only an estimate: the temperature at which the order spreads across the finite sample that was simulated, or across one of its layers. Whether and where the real crystal orders would depend on its anisotropy and on quantum fluctuations, which are left out.", "The remaining notes are on the crystal's structure and ground state.", "A non-collinear magnetic order, of which none was calculated, is likely to be lower.", "Without a U, the gap in r²SCAN of a compound with moments on an open d shell can be several times too narrow."]}, "run_times": {"this_property": ["r²SCAN single point, 14 runs (spin-polarised): from 8 s (18 atoms, 96 k-points) to 57 s (36 atoms, 60 k-points) on 16 vCPUs, summing to 6.9 min.", "r²SCAN single point, 2 runs (18 atoms, 108 k-points, spin-polarised): 19 to 30 s each on 4 vCPUs (Intel Xeon).", "UppASD, classical Heisenberg Monte Carlo temperature scan with the model's ground state (2 spins and 26 couplings per cell, supercells of some thousands of spins): 39 s on 16 vCPUs (AMD EPYC).", "Together these used 2.1 vCPU-hours."]}}